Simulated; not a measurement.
{"formula": "YPt5Ge", "space_group": "P4/mmm", "property": "optical response and colour of a metal", "method": {"name": "r²SCAN", "program": "dft", "known_error": "In our tests on 21 metals, its reflectance near 633 nm missed the measured one by 4 percentage points in the median, but by 19 to 28 in copper, TiN and AuAl₂, and in an earlier test by 38 in VN."}, "notes": ["The spectrum is that of independent particles, without local fields or spin–orbit coupling. The free electrons' damping isn't calculated, but taken as 0.1 eV. The transitions between bands are smeared by 0.1 eV, and their lifetimes, which would smooth peaks and dips, are left out.", "A reflectance is a flat surface's at normal incidence, and the colour is that of its mirror reflection in daylight. They and ε are means over polarisations. The film is free-standing and has that mean ε, and the sunlight is AM1.5G. The sphere is far smaller than the wavelength, and a value for a range is a mean over photon energy.", "The lowest plasmon is taken as the first energy at which ε₁ rises through zero with an ε₂ under 2, or under 5 if that zero is sharp. The strongest peak of energy loss can lie far higher. Over 8 eV ε₁ often grazes zero, so the plasmon can be many eV wide, and another zero could have counted. Its energy hasn't been tested against measurement."], "structure": {"cell": {"a": 4.042, "c": 7.251}, "sites": [["Y", "1a", 0, 0, 0], ["Pt", "1c", 0.5, 0.5, 0], ["Pt", "4i", 0, 0.5, 0.2911], ["Ge", "1d", 0.5, 0.5, 0.5]], "relaxed_in": "r²SCAN", "starting_structure": "a guess, made by putting other elements into another crystal's structure, and relaxing or resizing it with learned potentials"}, "values": {"unscreened_plasma_energy_of_free_electrons_eV": 4.39, "least_unscreened_plasma_energy_over_polarisations_eV": 3.55, "polarisation_of_plasmon_and_onset": "across c", "lowest_plasmon_eV": 13.04, "interband_onset_eV": null, "reflectance_percent": {"450 nm": 62, "550 nm": 58, "633 nm": 57, "650 nm": 57}, "permittivity_at_633_nm": {"ε1": 10, "ε2": 32}, "interband_ε2": {"0.5 eV": 5.2, "0.75 eV": 15, "1 eV": 17, "1.25 eV": 22, "1.5 eV": 26, "2 eV": 32, "3 eV": 18, "5 eV": 9.8}, "colour_CIELAB": {"L*": 81, "a*": -1, "b*": -3, "C*": 3}, "sunlight_absorbed_by_an_opaque_piece_percent": 44, "daylight_through_a_10_nm_film_percent": 13, "width_of_hyperbolic_range_eV": 0.0, "absorption_of_a_small_sphere_in_water_um2_per_um3": {"400 to 700 nm": 9.5, "700 to 1350 nm": 3.4}, "mean_interband_ε2_from_800_to_2500_nm": 18}, "ground_state": {"method": "r²SCAN", "program": "dft", "energy_above_hull_meV_per_atom": 0, "magnetic_order": "none"}, "notes_on_the_results": {"notes": ["The free electrons' plasma energy is 4.39 eV (4.8 across c and 3.5 along c). The plasmon is given for light polarised across c, where the crystal conducts best. That polarisation's ε₁ first rises through zero at 0.79 eV, but with an ε₂ of 16 that is too damped to count as a plasmon. The lowest zero that is sharp, or has little loss, is the plasmon at 13.04 eV.", "Up to 8 eV, the mean ε₂ of the transitions between bands has a local peak of 33 at 2.4 eV. For light polarised across c, the ε₂ of the transitions between bands is already over 1 at 0.3 eV, the lowest energy that is looked at, so no onset is given. A clear window, in which it stays under 1 just above the plasmon, is looked for only where the plasmon lies under 5 eV.", "At 633 nm, depending on the polarisation, it reflects 56% across c and 60% along c, a contrast of 4 points.", "The absorption of a small sphere of it in water has no strong, clear peak between 0.5 and 5 eV, but rises to 53 μm² per μm³ by 5 eV. The sphere's plasmon needs ε₁ near −3.5 and a small ε₂.", "From 5.55 eV to 6.39 eV, ε₁ is negative for one polarisation and positive for another, and that is the widest of several such stretches. But to count as hyperbolic it has to be larger in size than ε₂ in both, and no such range is 0.05 eV wide. Within that stretch it comes nearest at 5.96 eV, where ε is −1.7 + 8.1i across c and 1.5 + 7.1i along c."]}, "run_times": {"this_property": ["r²SCAN single point with independent-particle optics (7 atoms, 486 k-points, 124 bands, k·p interpolation between the k-points): 74 s on 4 vCPUs (AMD EPYC)."]}}